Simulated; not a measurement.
{"formula": "TlGaTe2", "space_group": "I4/mcm", "property": "sound speeds, the Debye temperature, and rough estimates of the thermal conductivity", "method": {"name": "Christoffel's equation for sound, starting from the crystal as relaxed in revPBE+D3", "program": "dft", "run_in": "revPBE+D3", "by_quantity": ["Debye temperature, longitudinal speed of sound, transverse speed of sound: revPBE+D3, from the elastic constants"], "in_general": "The elastic constants, from strained cells in the ground state's own method, give the speeds and the Debye temperature. Cahill's model gives the conductivity of a glass, and Slack's formula a rough one for the crystal, with no scattering calculated and the anharmonicity guessed from Poisson's ratio. In our test on 51 measured crystals, with r²SCAN's elastic constants, Slack's was typically off by a factor of 2.6, either way. The ground state's own program gives the stresses. Our own scripts fit the elastic constants to them, and apply the published formulas."}, "structure": {"cell": {"a": 8.319, "c": 6.789}, "sites": [["Tl", "4a", 0, 0, 0.25], ["Ga", "4b", 0, 0.5, 0.25], ["Te", "8h", 0.1746, 0.6746, 0]], "relaxed_in": "revPBE+D3", "starting_structure": "a measured one from the Crystallography Open Database"}, "values": {"longitudinal_sound_speed_of_a_polycrystal_in_km/s": 2.69, "shear_sound_speed_of_a_polycrystal_in_km/s": 1.58, "Debye_mean_of_the_sound_speeds_in_km/s": 1.74, "highest_sound_speed_in_any_direction_in_km/s": 3.06, "lowest_sound_speed_in_any_direction_in_km/s": 1.32, "acoustic_impedance_of_a_polycrystal_in_MRayl": 20.1, "Debye_temperature_from_the_elastic_constants_in_K": 168, "least_lattice_thermal_conductivity_at_300_K_by_Cahill's_model_in_W/(m_K)": 0.34, "lattice_thermal_conductivity_at_300_K_by_Slack's_formula_in_W/(m_K)": 2.6}, "notes_on_the_results": {"notes": ["Sound, from the elastic constants by the DFT code's revPBE+D3: in a polycrystal 2.69 km/s lengthwise and 1.58 in shear, from a bulk modulus of 29.1 GPa, a shear modulus of 18.8 GPa and a density of 7.48 g/cm³. Its acoustic impedance is 20.1 MRayl.", "The three waves' speeds in km/s are 2.46, 1.70 and 1.51 along a; 3.06, 1.70 and 1.70 along c. Over all directions they range from 1.32 to 3.06.", "Debye temperature: 168 K, from a mean speed of 1.74 km/s, which is over the single crystal's directions and weights the slowest waves most.", "Cahill's model gives 0.34 W/(m K) at 300 K for the conductivity that its lattice would have as a glass, which is roughly the least that it could have.", "Slack's formula gives 2.6 W/(m K) at 300 K, for 8 atoms in the primitive cell and a Grüneisen parameter of 1.43, which is only guessed from Poisson's ratio, 0.23. No scattering of phonons was calculated."]}, "run_times": {"this_calculation": ["revPBE+D3 relaxation in a fixed cell for the elastic constants, 4 runs (8 atoms, 10×10×10 k-mesh, 5 steps): 26 s to 1.9 min each on 16 vCPUs, summing to 3.7 min."]}}